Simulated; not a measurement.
{"formula": "RhSb3", "space_group": "Im-3", "property": "electric field gradients and quadrupole couplings", "method": {"name": "r²SCAN", "program": "dft", "known_error": "In our tests on 74 crystals, 83 quadrupole couplings of various elements lay typically 10% from the measured ones, and within 25% four times in five, though small ones can be far off."}, "notes": ["The gradients are for atoms at rest. Vzz is the tensor's principal value of largest size. A coupling is the size of eQVzz/h, for the isotope's tabulated quadrupole moment Q (Stone, IAEA, INDC(NDS)-0833, 2021).", "Spin–orbit coupling is left out, which can move the gradients at and beside Sb. In our tests it moved some heavy elements' by next to nothing, and Bi's in Bi₂Se₃ by over half."], "caution": "Some of these results are doubtful; see the notes after them.", "values": {"sites": {"Rh": {"Vzz_1e21_V_per_m2": -2.47, "asymmetry": 0.0}, "Sb": {"Vzz_1e21_V_per_m2": -16.5, "asymmetry": 0.67, "Vzz_axis": "along ⟨100⟩", "isotope": "121Sb", "quadrupole_coupling_size_MHz": 217, "highest_NQR_line_MHz": 60.6}}}, "structure": {"cell": {"a": 9.311}, "sites": [["Rh", "8c", 0.25, 0.25, 0.25], ["Sb", "24g", 0, 0.1543, 0.3397]], "relaxed_in": "r²SCAN", "starting_structure": "a measured one from the Crystallography Open Database"}, "ground_state": {"method": "r²SCAN", "program": "dft", "energy_above_hull_meV_per_atom": 0, "magnetic_order": "none"}, "notes_on_the_results": {"notes": ["By Löwdin's projections, Sb's p orbital along the axis of Vzz holds 1.18 electrons, and the two across it 1.03 each on average. These counts move charge from anions to cations, so they compare only between sites with like neighbours, and to about 0.03 electron. In our tests an imbalance of under 0.2 electron followed the gradient poorly.", "At Rh, a coarser mesh of k-points may change the gradient by up to a quarter, or by 0.04 × 10²¹ V/m² where it is small.", "The remaining notes are on the crystal's structure and ground state.", "The ground state's bands, in r²SCAN, touch or overlap only slightly, and that functional can close a real gap."]}, "run_times": {"this_property": ["r²SCAN single point with electric field gradients (16 atoms, 8×8×8 k-mesh): 12 s on 16 vCPUs (AMD EPYC).", "r²SCAN single point with electric field gradients (16 atoms, 6×6×6 k-mesh): 25 s on 4 vCPUs (AMD EPYC).", "r²SCAN single point (16 atoms, 6×6×6 k-mesh): 32 s on 4 vCPUs (AMD EPYC).", "Together these used 7.0 vCPU-minutes."]}}